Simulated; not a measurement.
{"material": "amorphous SiO₂/largely crystalline HfO₂ with an oxide layer of 75% Pm and 25% Pb", "family": "dipole layers between amorphous silica and largely crystalline hafnia", "design": {"dopant": "Pm", "codopant": "Pb", "share": 25}, "added_cations_1e14_per_cm2": {"Pb": 1.81, "Pm": 5.44}, "method": "Learned potentials made this structure. NEP89 quenched the two films, and PET-MAD relaxed them, and then, with every mass set to 25 u, melted the middle of the stack at 5000 K, held it at 3200 K for 4.5 ps, cooled it to 1400 K in 9 ps and then to 100 K, and relaxed it. r²SCAN in our DFT code at 500 eV (PAW, Γ point, dipole correction) then relaxed it for up to 12 steps, towards 0.12 eV/Å. Atoms tagged 0 stayed where the potentials put them, and those tagged 2 moved as one body. The undoped stacks' and crystalline oxides' values were calculated beforehand in our DFT code, with the same PAW files. A threshold shift is the vacuum step of a blank, which is the same stack with a layer of HfO₂, less this stack's. The learned potential is poor for open 4f shells, so it melted La in place of Pm, and only the DFT relaxation tells the two apart. There Pm is trivalent, with its 4f electrons held in the core, so their levels are left out of the gap.", "check_against_measurements": "This method missed its check: for six elements, differences between mean shifts were 0.32 V off, where 0.25 was allowed and predicting no change gives 0.44. That supports a large change's direction, and not its size. The other quantities are unchecked. No measured shift was compared for Pb. No measured shift was compared for Pm.", "limits": "There is no silicon channel, gate metal or fixed charge, and the layer was put at the interface by hand. The potentials have no explicit long-range electrostatics. PET-MAD's energies favour large dipoles more than r²SCAN's do, so it probably exaggerates differences between layers. The slab's free faces can set its gap. The melt's height is fixed by an assumed volume for each oxide, which the added thickness mostly repeats.", "note": "This is one small glass. Its step scatters from glass to glass by 0.6 to 1.2 V, depending on the layer, so only the mean of many is a prediction. A state's shares are as our DFT code divides it among the atoms, and another division would give other shares.", "caution": "Some of these results are doubtful; see the notes after them.", "zero_of_the_shifts": "The blank only adds HfO₂ to HfO₂, which should shift nothing, yet its vacuum step lies 0.26 ± 0.05 V from that of the stack with no layer, for an unknown cause. So the zero of these shifts is unsure by about that much, and those from the blank were mostly more negative than the measured ones.", "threshold_shift_of_all_cells_V": {"mean": -0.621, "standard_error": 0.069, "cells": 128, "mean_from_the_stack_with_no_layer": -0.356}, "r2SCAN": {"vacuum_step_hafnia_less_silica_eV": -0.764, "slab_gap_eV": 3.662, "highest_filled_state_shares": {"O": 0.92, "Si": 0.01, "Hf": 0.03, "Pm": 0.01, "Pb": 0.03}, "lowest_empty_state_shares": {"O": 0.55, "Si": 0.38, "Hf": 0.0, "Pm": 0.06, "Pb": 0.01}, "threshold_shift_V": -1.18, "largest_force_left_eV_per_angstrom": 0.103, "dopants": {"Pb": {"effective_coordination_number": 4.56, "oxygen_bond_angstrom": 2.444, "share_of_its_oxygens_on_Si": 0.18, "share_of_its_oxygens_on_Hf": 0.73}, "Pm": {"effective_coordination_number": 5.34, "oxygen_bond_angstrom": 2.384, "share_of_its_oxygens_on_Si": 0.54, "share_of_its_oxygens_on_Hf": 0.54}}, "Si_O_Si_bridges": 40, "oxygens_on_one_Si": 16, "O_O_bonds": 0}, "structure_from_the_learned_potentials": {"cell_angstrom": [10.5, 10.5, 30.0], "elements": "O O O O O Si Si O Si Si Si Si O O O O O O Si O O O Si O Si Si O Si Si O O O O O O Si O O O O Si O O O O Si Si Si O O O Si Si Si O O O O O O O Si O O O Si O O Si Si O O Hf Hf O Hf Hf O Hf O O O O O Hf O O O O Hf O O Hf Hf Hf Hf Hf O Hf O O Hf Hf O O O O O O O O Hf O O Hf O Hf O O O O O Hf O O Hf O O O O O Hf O O O O Hf O Hf O O O Hf O Pm O Pm Pm O Pm O O O Pb O O Pm O O Pb O O Pm", "tags": "1110001010101101001111000100110001011100111010110101001111011100011100002121211222111211111221211111222121112222222222212111111221222111211212221111111111111111111", "positions_angstrom": [[7.322, 0.736, 9.928], [1.062, 8.332, 9.645], [7.298, 9.49, 12.414], [3.056, 2.138, 5.578], [9.836, 2.84, 7.871], [6.588, 8.017, 8.828], [6.94, 6.891, 14.842], [6.633, 6.939, 7.624], [1.773, 9.845, 9.856], [5.746, 5.693, 7.136], [7.679, 4.106, 12.505], [9.728, 3.36, 6.317], [9.287, 9.765, 10.804], [3.514, 1.984, 15.604], [7.892, 8.933, 8.673], [9.632, 10.246, 13.355], [4.562, 0.267, 6.746], [6.863, 2.815, 7.811], [6.179, 6.574, 11.727], [1.777, 2.427, 13.677], [6.705, 3.902, 13.777], [6.468, 7.448, 10.369], [1.737, 2.535, 6.412], [1.404, 1.349, 7.488], [3.181, 6.99, 6.991], [1.722, 6.827, 9.458], [0.522, 5.616, 8.82], [4.098, 9.515, 7.612], [6.017, 10.264, 13.058], [2.508, 10.438, 13.941], [2.936, 9.624, 8.764], [5.341, 8.984, 8.501], [10.031, 4.957, 6.442], [1.633, 0.086, 18.335], [1.696, 6.51, 6.59], [8.916, 9.212, 12.326], [2.371, 9.979, 11.356], [2.579, 7.908, 12.906], [3.284, 7.019, 8.626], [5.412, 4.876, 8.497], [2.231, 1.332, 14.778], [0.895, 0.806, 9.79], [7.832, 2.702, 11.591], [1.871, 3.975, 7.181], [7.013, 5.197, 11.496], [6.883, 3.196, 6.216], [3.012, 6.458, 12.255], [1.694, 5.189, 16.998], [3.531, 8.483, 6.49], [4.569, 6.308, 11.824], [0.426, 2.668, 5.456], [3.03, 9.474, 12.758], [5.512, 3.273, 8.611], [0.095, 1.511, 8.444], [9.41, 7.725, 12.623], [6.569, 7.049, 13.242], [2.077, 6.25, 10.919], [6.205, 0.041, 14.608], [6.562, 4.777, 6.087], [1.234, 1.158, 16.044], [5.822, 1.14, 12.159], [8.487, 10.195, 9.461], [9.449, 0.382, 8.346], [4.343, 6.039, 6.411], [8.344, 2.953, 5.609], [6.634, 1.791, 10.936], [5.599, 2.747, 10.128], [4.644, 9.435, 12.722], [0.892, 5.282, 7.282], [4.426, 1.811, 6.369], [4.299, 2.592, 7.792], [5.72, 2.302, 5.521], [7.417, 1.815, 24.114], [0.31, 7.076, 20.556], [2.164, 0.671, 24.533], [0.497, 10.48, 20.056], [3.917, 1.822, 24.113], [5.293, 1.838, 20.048], [0.446, 3.736, 19.988], [2.162, 5.925, 24.541], [0.414, 3.075, 22.535], [9.164, 8.364, 24.482], [6.088, 7.009, 20.538], [0.066, 5.566, 19.284], [3.971, 0.199, 19.949], [5.669, 0.671, 24.536], [2.224, 10.018, 20.943], [7.067, 0.88, 17.12], [3.827, 8.764, 19.064], [7.381, 8.602, 20.318], [9.148, 9.772, 20.862], [0.412, 5.6, 22.726], [3.912, 7.075, 24.111], [1.728, 8.669, 17.398], [9.165, 9.732, 23.004], [3.968, 3.573, 20.229], [7.3, 5.293, 20.057], [5.712, 4.388, 20.967], [2.51, 1.863, 17.607], [4.3, 0.729, 17.948], [9.162, 5.923, 24.544], [0.414, 1.818, 24.114], [5.666, 9.736, 23.008], [7.356, 8.276, 15.602], [5.664, 5.927, 24.54], [2.196, 6.943, 20.9], [5.638, 9.716, 20.847], [2.702, 1.922, 19.759], [7.417, 0.35, 22.716], [5.664, 3.113, 24.488], [9.165, 3.11, 24.496], [2.164, 9.738, 23.004], [2.161, 8.366, 24.477], [0.414, 8.326, 22.524], [7.415, 7.072, 24.113], [0.414, 0.353, 22.718], [9.164, 4.482, 23.021], [7.424, 3.072, 22.535], [5.661, 8.367, 24.483], [6.872, 5.857, 18.145], [3.915, 8.327, 22.525], [1.465, 3.761, 17.946], [5.922, 2.215, 17.981], [3.194, 4.958, 16.291], [2.146, 4.256, 20.902], [5.026, 5.249, 17.396], [10.314, 1.833, 19.704], [7.419, 8.322, 22.526], [3.913, 5.599, 22.728], [9.06, 1.979, 14.647], [3.918, 0.353, 22.72], [5.664, 4.487, 23.018], [2.166, 3.112, 24.488], [8.642, 6.959, 20.247], [9.059, 4.228, 20.873], [0.362, 8.541, 19.231], [0.413, 7.074, 24.11], [4.16, 3.383, 18.198], [4.053, 7.331, 20.401], [9.163, 0.666, 24.534], [7.225, 3.436, 18.938], [7.416, 5.599, 22.727], [2.162, 4.485, 23.017], [3.916, 3.075, 22.531], [10.491, 6.12, 13.822], [2.579, 5.357, 13.328], [4.255, 3.954, 14.408], [5.396, 9.445, 16.637], [7.495, 8.794, 18.377], [8.768, 10.445, 15.64], [3.249, 8.95, 16.26], [9.248, 4.339, 12.882], [1.836, 6.672, 17.656], [7.863, 1.898, 20.562], [4.157, 5.646, 19.233], [0.454, 5.297, 15.954], [10.181, 1.96, 12.79], [5.818, 3.627, 16.429], [10.433, 8.685, 16.445], [8.157, 3.727, 15.79], [5.61, 6.276, 15.616], [8.329, 6.046, 15.088], [8.952, 7.176, 17.47]]}, "structure_after_r2SCAN": {"cell_angstrom": [10.5, 10.5, 30.0], "elements": "O O O O O Si Si O Si Si Si Si O O O O O O Si O O O Si O Si Si O Si Si O O O O O O Si O O O O Si O O O O Si Si Si O O O Si Si Si O O O O O O O Si O O O Si O O Si Si O O Hf Hf O Hf Hf O Hf O O O O O Hf O O O O Hf O O Hf Hf Hf Hf Hf O Hf O O Hf Hf O O O O O O O O Hf O O Hf O Hf O O O O O Hf O O Hf O O O O O Hf O O O O Hf O Hf O O O Hf O Pm O Pm Pm O Pm O O O Pb O O Pm O O Pb O O Pm", "tags": "1110001010101101001111000100110001011100111010110101001111011100011100002121211222111211111221211111222121112222222222212111111221222111211212221111111111111111111", "positions_angstrom": [[7.251, 0.672, 9.827], [1.028, 8.317, 9.565], [7.382, 9.399, 12.277], [3.056, 2.138, 5.578], [9.836, 2.84, 7.871], [6.588, 8.017, 8.828], [7.047, 6.751, 14.613], [6.633, 6.939, 7.624], [1.743, 9.826, 9.822], [5.746, 5.693, 7.136], [7.746, 4.049, 12.274], [9.728, 3.36, 6.317], [9.346, 9.82, 10.748], [3.494, 2.13, 15.159], [7.892, 8.933, 8.673], [9.675, 10.117, 13.282], [4.562, 0.267, 6.746], [6.863, 2.815, 7.811], [6.228, 6.436, 11.584], [1.608, 2.176, 13.223], [6.7, 3.894, 13.469], [6.421, 7.422, 10.317], [1.737, 2.535, 6.412], [1.404, 1.349, 7.488], [3.181, 6.99, 6.991], [1.715, 6.828, 9.427], [0.522, 5.616, 8.82], [4.098, 9.515, 7.612], [6.066, 10.121, 12.894], [2.771, 10.38, 13.788], [2.936, 9.624, 8.764], [5.341, 8.984, 8.501], [10.031, 4.957, 6.442], [1.794, -0.052, 17.952], [1.696, 6.51, 6.59], [8.999, 9.11, 12.214], [2.344, 9.866, 11.306], [2.726, 7.794, 12.836], [3.284, 7.019, 8.626], [5.412, 4.876, 8.497], [2.268, 1.312, 14.4], [0.899, 0.812, 9.778], [7.896, 2.614, 11.408], [1.871, 3.975, 7.181], [7.147, 5.143, 11.223], [6.883, 3.196, 6.216], [3.074, 6.339, 12.176], [1.793, 5.122, 16.629], [3.531, 8.483, 6.49], [4.637, 6.058, 11.773], [0.426, 2.668, 5.456], [3.147, 9.357, 12.621], [5.512, 3.273, 8.611], [0.095, 1.511, 8.444], [9.522, 7.624, 12.402], [6.696, 6.959, 13.034], [2.103, 6.226, 10.86], [6.193, -0.186, 14.463], [6.562, 4.777, 6.087], [1.332, 1.092, 15.712], [5.885, 1.068, 12.114], [8.482, 10.195, 9.436], [9.449, 0.382, 8.346], [4.343, 6.039, 6.411], [8.344, 2.953, 5.609], [6.629, 1.729, 10.862], [5.575, 2.719, 10.12], [4.748, 9.289, 12.407], [0.892, 5.282, 7.282], [4.426, 1.811, 6.369], [4.299, 2.592, 7.792], [5.72, 2.302, 5.521], [7.496, 1.694, 23.672], [0.406, 6.967, 20.114], [2.243, 0.55, 24.091], [0.582, 10.366, 19.617], [3.995, 1.701, 23.671], [5.358, 1.699, 19.636], [0.52, 3.627, 19.55], [2.24, 5.804, 24.099], [0.492, 2.954, 22.092], [9.243, 8.244, 24.04], [6.176, 6.884, 20.139], [0.118, 5.452, 18.852], [4.025, 0.078, 19.501], [5.748, 0.55, 24.094], [2.304, 9.88, 20.508], [7.155, 0.69, 16.883], [4.003, 8.645, 18.621], [7.458, 8.495, 19.906], [9.224, 9.663, 20.428], [0.49, 5.479, 22.284], [3.991, 6.954, 23.669], [1.774, 8.578, 16.943], [9.244, 9.612, 22.562], [4.04, 3.461, 19.831], [7.396, 5.186, 19.655], [5.799, 4.261, 20.535], [2.59, 1.799, 17.203], [4.377, 0.624, 17.48], [9.241, 5.802, 24.102], [0.492, 1.697, 23.672], [5.744, 9.615, 22.566], [7.405, 8.129, 15.399], [5.743, 5.806, 24.098], [2.285, 6.837, 20.465], [5.711, 9.591, 20.414], [2.779, 1.808, 19.352], [7.495, 0.229, 22.274], [5.742, 2.992, 24.046], [9.244, 2.989, 24.054], [2.242, 9.618, 22.562], [2.24, 8.245, 24.035], [0.492, 8.205, 22.082], [7.494, 6.951, 23.671], [0.492, 0.232, 22.276], [9.242, 4.361, 22.579], [7.502, 2.952, 22.093], [5.739, 8.246, 24.041], [7.004, 5.771, 17.747], [3.994, 8.206, 22.082], [1.575, 3.689, 17.564], [5.983, 2.071, 17.574], [3.322, 4.953, 15.989], [2.213, 4.146, 20.471], [5.14, 5.112, 17.072], [10.399, 1.716, 19.21], [7.498, 8.201, 22.084], [3.992, 5.478, 22.286], [8.972, 1.844, 14.548], [3.996, 0.232, 22.278], [5.743, 4.366, 22.576], [2.245, 2.992, 24.046], [8.728, 6.86, 19.798], [9.137, 4.108, 20.441], [0.415, 8.439, 18.797], [0.491, 6.953, 23.668], [4.236, 3.269, 17.806], [4.151, 7.237, 19.996], [9.242, 0.545, 24.092], [7.277, 3.328, 18.521], [7.495, 5.478, 22.285], [2.24, 4.365, 22.575], [3.995, 2.954, 22.089], [10.534, 5.938, 13.539], [2.584, 5.217, 13.191], [4.438, 4.018, 14.149], [5.467, 9.259, 16.413], [7.575, 8.684, 17.976], [8.717, 10.257, 15.426], [3.368, 8.724, 15.893], [9.316, 4.215, 12.679], [1.847, 6.604, 17.295], [7.924, 1.775, 20.109], [4.237, 5.541, 18.862], [0.55, 5.163, 15.591], [10.016, 1.8, 12.651], [5.946, 3.498, 16.066], [10.432, 8.611, 16.062], [8.354, 3.633, 15.704], [5.684, 6.1, 15.281], [8.456, 5.944, 14.856], [9.03, 7.096, 17.152]]}, "notes_on_the_results": {"known_limit": "Where our DFT code holds a lanthanide's 4f shell in the core, it uses pslibrary's PAW files with an added f projector. That projector was set by agreement with VASP, so a repeat in VASP isn't wholly independent. "}, "run_times": ["melt and quench of 2 cells with the learned potential PET-MAD, 64 runs (163 atoms): 2,333 to 4,987 s each on 4 vCPUs (AMD EPYC, Intel Xeon).", "r²SCAN relaxation in our DFT code, 128 runs (163 atoms): 156 to 1,598 s each on 16 vCPUs (AMD EPYC, Intel Xeon).", "HSE06 single point in our DFT code, 4 runs (163 atoms): 1,265 to 1,348 s each on 16 vCPUs (AMD EPYC, Intel Xeon)."]}